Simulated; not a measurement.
{"material": "Rh(001) on VN(001) (rock salt structure)", "family": "metal films on conducting carbides and nitrides", "design": {"metal": "Rh(001)", "substrate": "VN(001)"}, "interface": "Rh(001) on VN(001) (rock salt structure)", "metal_structure": "fcc", "model": "A clean film on a clean face, at 0 K. It is strained to a common cell with at least six of its atoms to a layer, and never to a smaller one or a multiple of that, even where the two lattices match, so it usually meets the face at many different sites. The work of adhesion is the work to part them, or twice the metal's surface energy if that is less. The contact angle follows from it by the Young–Dupré equation.", "method": "r²SCAN+rVV10 with PAW at 450 eV, in the DFT code. The learned potential PET-MAD searched for the face's reconstruction and the film's placing, and DFT relaxed the lowest that it found, with the ceramic's lower half held and the film's outer layers rigid. There is no dipole correction. Each material's crystal and surface energy, and an insulator's band edges, were calculated once beforehand, and aren't among this design's timed runs.", "check_against_measurements": {"summary": "The work of adhesion was compared with published wetting, mostly read at second hand (Samsonov 1980, Xiao 1996, Nicholas 1998, Frage 2002, and others). Nearly all is of liquid drops, whose works were divided by 0.78, the median ratio of the liquids' measured tensions to the calculated surface energies. Only six pairs on these crystals were scored, too few for a verdict. Changes between Ag, Cu, Co and Ni on TiN were 0.89 J/m² off, against 1.68 for predicting none. The one change of substrate was 2.7 J/m² off, against a single doubtful angle for Co on ZrN, so the least change is supported only for a change of metal. On TiN and TiC, Ag, Cu, Co and Sn came out 0.5 to 1.2 J/m² too high. Pairs that reacted in the laboratory or were disputed were left out, though some are allowed here, such as Co on TiC. The angle was not scored, and the height is unchecked. Those six are all on the rock salt structure. Two that were found later, Cu on Mo₂C and Ag on Ti₂SnC, were missed by 0.1 and 0.2 J/m². The second was calculated to wet fully, so its value is just twice silver's surface energy. The other structures are unchecked, as are films of Sb, Bi and compounds.", "properties": {"work of adhesion": {"bar": "missed, with an error in a change of 1.30 J/m² where at most 0.45 was allowed, on 4 independent changes where 8 were needed", "least_change_taken_as_resolved": "1.5 J/m²"}}}, "work_of_adhesion_J_per_m2": 3.08, "work_to_part_J_per_m2": 3.08, "work_to_part_before_sides_relax_J_per_m2": 4.77, "work_to_part_by_PET_MAD_J_per_m2": 2.23, "given_back_as_sides_relax_J_per_m2": {"film": 0.25, "ceramic": 1.44}, "contact_angle_degrees": 90, "metal_surface_energy_J_per_m2": 3.08, "ceramic_surface_energy_mean_of_both_faces_J_per_m2": 1.33, "first_layer_above_highest_ceramic_atom_angstrom": 1.82, "first_layer_to_nearest_ceramic_atom": {"Rh–V": {"least_angstrom": 2.26, "mean_angstrom": 2.48, "film_atoms": 9, "film_atoms_near_the_least": 9, "near_means_within_angstrom": 0.35}, "Rh–N": {"least_angstrom": 2.1, "mean_angstrom": 2.56, "film_atoms": 9, "film_atoms_near_the_least": 4, "near_means_within_angstrom": 0.35}}, "in_the_top_angstrom_of_a_cell_of_the_bare_face": "1 N and 1 V", "area_angstrom2": 67.0, "film_principal_strains": [0.0186, 0.0186], "angle_as_laid_between_film_shortest_in_plane_bond_and_face_shortest_repeat_degrees": 45.0, "k_mesh": [3, 3, 1], "structure_relaxed_by_PET_MAD": {"cell_angstrom": [[5.788, 5.788, 0.0], [-5.788, 5.788, 0.0], [0.0, 0.0, 25.162]], "elements": ["V", "V", "V", "V", "V", "V", "V", "V", "N", "N", "N", "N", "N", "N", "N", "N", "V", "V", "V", "V", "V", "V", "V", "V", "N", "N", "N", "N", "N", "N", "N", "N", "V", "V", "V", "V", "V", "V", "V", "V", "N", "N", "N", "N", "N", "N", "N", "N", "V", "V", "V", "V", "V", "V", "V", "V", "N", "N", "N", "N", "N", "N", "N", "N", "Rh", "Rh", "Rh", "Rh", "Rh", "Rh", "Rh", "Rh", "Rh", "Rh", "Rh", "Rh", "Rh", "Rh", "Rh", "Rh", "Rh", "Rh", "Rh", "Rh", "Rh", "Rh", "Rh", "Rh", "Rh", "Rh", "Rh", "Rh", "Rh", "Rh", "Rh", "Rh", "Rh", "Rh", "Rh", "Rh"], "positions_angstrom": [[-1.433, 4.339, 5.735], [-1.433, 7.233, 5.735], [-4.327, 7.233, 5.735], [1.461, 4.339, 5.735], [1.461, 7.233, 5.735], [-4.327, 4.339, 5.735], [-1.433, 10.127, 5.735], [-1.433, 1.445, 5.735], [-2.883, 5.787, 5.5], [-2.883, 8.681, 5.5], [0.011, 2.893, 5.5], [0.011, 5.787, 5.5], [0.011, 8.681, 5.5], [-5.777, 5.787, 5.5], [2.905, 5.787, 5.5], [-2.883, 2.893, 5.5], [-2.894, 2.894, 7.63], [-2.894, 5.788, 7.63], [0.0, 0.0, 7.63], [0.0, 2.894, 7.63], [-0.0, 5.788, 7.63], [0.0, 8.682, 7.63], [2.894, 2.894, 7.63], [2.894, 5.788, 7.63], [-1.447, 4.341, 7.63], [-1.447, 7.235, 7.63], [1.447, 1.447, 7.63], [1.447, 4.341, 7.63], [1.447, 7.235, 7.63], [-4.341, 4.341, 7.63], [4.341, 4.341, 7.63], [-1.447, 1.447, 7.63], [-1.298, 4.391, 9.674], [-1.52, 7.212, 9.691], [1.662, 1.454, 9.658], [1.33, 4.353, 9.657], [1.484, 7.36, 9.642], [-4.282, 4.186, 9.692], [4.347, 4.475, 9.851], [-1.443, 1.34, 9.838], [-2.866, 5.732, 9.702], [2.917, 2.962, 9.75], [0.021, 2.825, 9.705], [0.038, 5.86, 9.753], [-0.048, 8.706, 9.703], [0.074, -0.002, 9.711], [2.836, 5.795, 9.703], [-2.803, 2.885, 9.763], [-2.913, 2.965, 11.993], [-2.868, 5.8, 12.113], [-0.036, 0.018, 11.721], [-0.007, 2.979, 11.71], [-0.044, 5.82, 12.01], [0.06, 8.7, 11.717], [2.841, 2.83, 11.972], [3.022, 5.798, 11.718], [-1.424, 4.368, 11.627], [-1.448, 7.243, 11.618], [1.483, 1.441, 11.605], [1.45, 4.362, 11.81], [1.462, 7.261, 11.812], [-4.313, 4.359, 11.63], [4.353, 4.329, 11.888], [-1.429, 1.489, 11.88], [-0.866, 13.486, 13.896], [1.13, 11.584, 14.084], [-2.792, 15.483, 14.117], [-2.802, 11.585, 14.182], [-0.879, 9.682, 13.902], [-4.704, 13.487, 13.862], [1.099, 15.461, 13.855], [2.995, 13.471, 14.11], [-0.912, 17.373, 14.125], [-0.835, 15.405, 15.898], [1.033, 13.524, 15.88], [2.977, 11.584, 16.017], [-2.8, 13.515, 15.929], [-0.867, 11.583, 15.924], [1.03, 9.645, 15.881], [-4.731, 11.581, 15.927], [-2.8, 9.652, 15.931], [-0.836, 7.762, 15.898], [-0.868, 13.512, 17.768], [1.061, 11.583, 17.768], [-2.797, 15.442, 17.768], [-2.797, 11.583, 17.768], [-0.868, 9.654, 17.768], [-4.727, 13.512, 17.768], [1.061, 15.442, 17.768], [2.991, 13.512, 17.768], [-0.868, 17.371, 17.768], [-0.868, 15.442, 19.662], [1.061, 13.512, 19.662], [2.991, 11.583, 19.662], [-2.797, 13.512, 19.662], [-0.868, 11.583, 19.662], [1.061, 9.654, 19.662], [-4.727, 11.583, 19.662], [-2.797, 9.654, 19.662], [-0.868, 7.724, 19.662]]}, "structure_relaxed_by_DFT": {"cell_angstrom": [[5.788, 5.788, 0.0], [-5.788, 5.788, 0.0], [0.0, 0.0, 25.162]], "elements": ["V", "V", "V", "V", "V", "V", "V", "V", "N", "N", "N", "N", "N", "N", "N", "N", "V", "V", "V", "V", "V", "V", "V", "V", "N", "N", "N", "N", "N", "N", "N", "N", "V", "V", "V", "V", "V", "V", "V", "V", "N", "N", "N", "N", "N", "N", "N", "N", "V", "V", "V", "V", "V", "V", "V", "V", "N", "N", "N", "N", "N", "N", "N", "N", "Rh", "Rh", "Rh", "Rh", "Rh", "Rh", "Rh", "Rh", "Rh", "Rh", "Rh", "Rh", "Rh", "Rh", "Rh", "Rh", "Rh", "Rh", "Rh", "Rh", "Rh", "Rh", "Rh", "Rh", "Rh", "Rh", "Rh", "Rh", "Rh", "Rh", "Rh", "Rh", "Rh", "Rh", "Rh", "Rh"], "positions_angstrom": [[-1.433, 4.339, 5.735], [-1.433, 7.233, 5.735], [-4.327, 7.233, 5.735], [1.461, 4.339, 5.735], [1.461, 7.233, 5.735], [-4.327, 4.339, 5.735], [-1.433, 10.127, 5.735], [-1.433, 1.445, 5.735], [-2.883, 5.787, 5.5], [-2.883, 8.681, 5.5], [0.011, 2.893, 5.5], [0.011, 5.787, 5.5], [0.011, 8.681, 5.5], [-5.777, 5.787, 5.5], [2.905, 5.787, 5.5], [-2.883, 2.893, 5.5], [-2.894, 2.894, 7.63], [-2.894, 5.788, 7.63], [0.0, 0.0, 7.63], [0.0, 2.894, 7.63], [0.0, 5.788, 7.63], [0.0, 8.682, 7.63], [2.894, 2.894, 7.63], [2.894, 5.788, 7.63], [-1.447, 4.341, 7.63], [-1.447, 7.235, 7.63], [1.447, 1.447, 7.63], [1.447, 4.341, 7.63], [1.447, 7.235, 7.63], [-4.341, 4.341, 7.63], [4.341, 4.341, 7.63], [-1.447, 1.447, 7.63], [-1.402, 4.399, 9.673], [-1.477, 7.203, 9.677], [1.515, 1.506, 9.695], [1.445, 4.282, 9.716], [1.507, 7.271, 9.72], [-4.336, 4.284, 9.712], [4.373, 4.433, 9.84], [-1.492, 1.376, 9.833], [-2.902, 5.781, 9.694], [2.939, 2.929, 9.741], [-0.025, 2.867, 9.704], [0.036, 5.8, 9.73], [-0.018, 8.682, 9.703], [0.03, 0.026, 9.708], [2.867, 5.764, 9.675], [-2.857, 2.897, 9.741], [-2.878, 2.978, 12.005], [-2.898, 5.794, 12.191], [0.008, 0.005, 11.736], [0.017, 2.908, 11.705], [-0.092, 5.792, 12.024], [0.029, 8.68, 11.703], [2.911, 2.838, 12.015], [2.959, 5.8, 11.689], [-1.455, 4.383, 11.615], [-1.46, 7.205, 11.616], [1.506, 1.44, 11.615], [1.443, 4.348, 11.811], [1.452, 7.239, 11.816], [-4.29, 4.361, 11.628], [4.333, 4.332, 11.902], [-1.45, 1.462, 11.904], [-0.885, 13.465, 13.877], [1.131, 11.585, 14.098], [-2.8, 15.498, 14.123], [-2.8, 11.584, 14.194], [-0.884, 9.707, 13.882], [-4.668, 13.485, 13.852], [1.117, 15.473, 13.85], [2.984, 13.461, 14.121], [-0.92, 17.376, 14.129], [-0.849, 15.413, 15.894], [1.024, 13.526, 15.886], [2.974, 11.585, 16.011], [-2.806, 13.512, 15.917], [-0.872, 11.585, 15.914], [1.026, 9.645, 15.886], [-4.731, 11.585, 15.912], [-2.807, 9.659, 15.917], [-0.85, 7.758, 15.894], [-0.876, 13.514, 17.757], [1.054, 11.585, 17.757], [-2.805, 15.444, 17.757], [-2.805, 11.585, 17.757], [-0.876, 9.656, 17.757], [-4.734, 13.514, 17.757], [1.054, 15.444, 17.757], [2.983, 13.514, 17.757], [-0.876, 17.373, 17.757], [-0.876, 15.444, 19.652], [1.054, 13.514, 19.652], [2.983, 11.585, 19.652], [-2.805, 13.514, 19.652], [-0.876, 11.585, 19.652], [1.054, 9.656, 19.652], [-4.734, 11.585, 19.652], [-2.805, 9.656, 19.652], [-0.876, 7.726, 19.652]]}, "notes_on_the_results": {"warnings": ["The ceramic's top, from which the height is taken, is at its highest V, and 0.27 Å above the bare face's. Of the atoms in its outer 1 Å, 6 of 8 V have risen by 0.10 to 0.59 Å, 1 of 8 N has risen by 0.13 Å and 5 of 8 N have sunk by 0.11 to 0.31 Å. The rest have kept their heights within 0.1 Å.", "The ceramic itself would cleave for less than the work of adhesion, at 2.65 J/m²."]}, "run_times": ["search of a film's placings with PET-MAD (100 atoms): 87 s on 16 vCPUs (Intel Xeon).", "r²SCAN+rVV10 relaxation of a slab, 6 runs (36 to 100 atoms): 20 to 488 s each on 16 vCPUs (AMD EPYC, Intel Xeon)."]}